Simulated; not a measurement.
{"formula": "Sc2ZrFe4Ge4", "space_group": "Immm", "property": "electric field gradients and quadrupole couplings", "method": {"name": "r²SCAN", "program": "dft", "known_error": "In our tests on 74 crystals, none a known magnet or with a U, 83 quadrupole couplings lay typically 10% from the measured ones, but small ones can be far off, and in four salts with nearly degenerate d orbitals Fe's Mössbauer splittings were mostly 1.6 to 3 times too large."}, "notes": ["The gradients are for atoms at rest. Vzz is the tensor's principal value of largest size. A coupling is the size of eQVzz/h, for the isotope's tabulated quadrupole moment Q (Stone, IAEA, INDC(NDS)-0833, 2021). A site's number counts its element's sites in the structure's order.", "The gradients are those of the magnetic state, whose order, uneven filling of the orbitals or slight distortion can give a site a gradient or an asymmetry that the structure's symmetry forbids. Where it makes a site's atoms differ, the largest is given. An NQR line leaves out the hyperfine field of that order, which would split it.", "The remaining notes are on the crystal's structure and ground state.", "r²SCAN puts the magnetic metals Cr, Fe and Co too low in energy beside many of their compounds, so one that has been made can seem unstable, most of all where that element is among its competing phases.", "r²SCAN can give a metal moments that are too large, or that the real one lacks, and can choose the wrong order."], "caution": "Some of these results are doubtful; see the notes after them.", "structure": {"cell": {"a": 3.983, "b": 6.697, "c": 12.986}, "sites": [["Sc", "4i", 0, 0, 0.376], ["Zr", "2b", 0, 0.5, 0.5], ["Fe", "8l", 0, 0.1803, 0.1754], ["Ge", "4g", 0, 0.303, 0], ["Ge", "4j", 0.5, 0, 0.2261]], "relaxed_in": "r²SCAN", "starting_structure": "a calculated one from the Open Quantum Materials Database"}, "values": {"sites": {"Sc": {"Vzz_1e21_V_per_m2": -1.21, "asymmetry": 0.5, "Vzz_axis": "along c", "isotope": "45Sc", "quadrupole_coupling_size_MHz": 6.42, "highest_NQR_line_MHz": 1.34}, "Zr": {"Vzz_1e21_V_per_m2": -2.09, "asymmetry": 0.92, "isotope": "91Zr", "quadrupole_coupling_size_MHz": 8.9, "highest_NQR_line_MHz": 2.39}, "Fe": {"Vzz_1e21_V_per_m2": -4.89, "asymmetry": 0.48}, "Ge1": {"Vzz_1e21_V_per_m2": 9.09, "asymmetry": 0.51, "isotope": "73Ge", "quadrupole_coupling_size_MHz": 43.1, "highest_NQR_line_MHz": 7.02}, "Ge2": {"Vzz_1e21_V_per_m2": -6.35, "asymmetry": 0.32, "isotope": "73Ge", "quadrupole_coupling_size_MHz": 30.1, "highest_NQR_line_MHz": 4.97}}}, "ground_state": {"method": "r²SCAN", "program": "dft", "energy_above_hull_meV_per_atom": 42, "magnetic_order": "antiferromagnetic"}, "notes_on_the_results": {"notes": ["At Zr, Fe, Ge1 and Ge2, a coarser mesh of k-points may change the gradient by up to a quarter, or by 0.04 × 10²¹ V/m² where it is small.", "Where the asymmetry is near 1, Vzz's sign and axis say little.", "The remaining notes are on the crystal's structure and ground state.", "In its magnetic order, a distortion shifts atoms by up to 0.02 Å, which is averaged out in the structure that is given."]}, "run_times": {"this_property": ["r²SCAN single point with electric field gradients, 2 runs (22 atoms, spin-polarised): 72 s (256 k-points) and 2.2 min (576 k-points) on 16 vCPUs (AMD EPYC)."]}}